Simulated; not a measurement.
{"formula": "Cs2NaNdF6", "space_group": "Fm-3m", "property": "effective masses", "method": {"name": "r²SCAN without spin–orbit coupling or phonons, as the bare bands' conductivity masses, averaged over each edge's carriers at 300 K", "program": "Our DFT code and BoltzTraP2 26.3.1"}, "notes": ["The distance to the next band is the least at one k-point, among the states within 0.1 eV of the edge.", "Real 4f levels, which are left out, can lie within the gap, and then take the place of a band edge.", "Coordinates of k are in the reciprocal axes of the conventional cell.", "The remaining notes are on the crystal's structure and ground state.", "Nd is calculated as trivalent, with its 4f electrons held in the core, so their moment and levels are left out. Its PAW file is pslibrary's, regenerated with an added f projector that was set by agreement with VASP.", "The gap in r²SCAN is usually too narrow, but the 4f levels that are left out, above all Pr's and Tb's, can really lie inside a wide gap, and make the real one narrower still."], "caution": "Some of these results are doubtful; see the notes after them.", "values": {"electron_mass_mₑ": 0.47, "electron_density_of_states_mass_mₑ": 0.46, "effective_density_of_conduction_states_at_300_K_per_cm3": 7.9e+18, "conduction_bottom_at": "Γ", "distance_to_the_next_conduction_band_eV": 0.58, "hole_mass_mₑ": 19, "hole_density_of_states_mass_mₑ": 45, "effective_density_of_valence_states_at_300_K_per_cm3": 7.5e+21, "valence_top_at": "near k = (0.95, 0.19, 0.19)", "distance_to_the_next_valence_band_eV": 0.0}, "structure": {"cell": {"a": 9.183}, "sites": [["Cs", "8c", 0.25, 0.25, 0.25], ["Na", "4a", 0, 0, 0], ["Nd", "4b", 0.5, 0.5, 0.5], ["F", "24e", 0.2519, 0, 0]], "relaxed_in": "r²SCAN", "starting_structure": "a calculated one from the Materials Project"}, "ground_state": {"method": "r²SCAN", "program": "our DFT code", "energy_above_hull_meV_per_atom": 15, "magnetic_order_without_4f_moments": "none"}, "notes_on_the_results": {"notes": ["A check of the slopes at some points suggests that the interpolation makes the holes about 8% too heavy."], "on_the_method": {"known_error": "We have no test on bands as narrow as its holes', whose masses depend strongly on the functional, and whose real carriers often hop as small polarons."}}, "run_times": {"this_property": ["Our DFT code, r²SCAN single point with band energies, 3 runs (10 atoms, 4×4×4 k-mesh): from 4 s (bands at 1 k-point) to 23 s (bands at 118 k-points) on 4 vCPUs (Intel Xeon), summing to 36 s.", "Our DFT code, r²SCAN single point with band energies, 3 runs (10 atoms, 4×4×4 k-mesh): from 6 s to 17 s (both of those: bands at 320 k-points) on 16 vCPUs, summing to 37 s.", "BoltzTraP2, band interpolation and Boltzmann transport (10 atoms, 13 bands, 243 irreducible k-points): 8 s on 4 vCPUs (Intel Xeon).", "Together these used 13 vCPU-minutes."]}}